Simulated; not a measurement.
{"formula": "YAuSe2", "space_group": "Ima2", "property": "refractive index and optical absorption", "method": {"name": "r²SCAN by independent particles, moved to HSE06's gap, without excitons, local fields, phonons or spin–orbit coupling", "program": "dft", "known_error": "In our tests on 54 crystals with direct gaps over 1.2 eV, it missed the refractive index measured below the gap by 3% on average, while Abbe numbers were about a quarter too high, and absorption near the edge was often only half the measured."}, "notes": ["If p, d or f levels of Au form a band edge, spin–orbit coupling mixes them, which can shrink the spread between polarisations.", "The onsets share the error of HSE06's gap. In our tests on 150 semiconductors to which it gave 1 to 4 eV, HSE06 missed the measured gap by 0.3 eV on average, and was up to about 1 eV too narrow in ionic ones.", "Coordinates of k are in the reciprocal axes of the conventional cell."], "caution": "The crystal's structure or ground state is in some doubt; see the notes after the results.", "structure": {"cell": {"a": 7.841, "b": 3.903, "c": 12.495}, "sites": [["Y", "4b", 0.25, 0.0148, 0], ["Au", "4a", 0, 0, 0.1957], ["Se", "4a", 0, 0, 0.4237], ["Se", "4b", 0.25, 0.6041, 0.1844]], "relaxed_in": "r²SCAN", "starting_structure": "a calculated one from the Alexandria database"}, "values": {"refractive_index_at_long_wavelengths": 3.31, "electronic_permittivity": 11.0, "refractive_index_at_589_nm": 4.08, "refractive_index_at_589_nm_by_polarisation": {"along a": 4.35, "along b": 4.4, "along c": 3.48}, "birefringence_at_long_wavelengths": 0.486, "birefringence_at_589_nm": 0.914, "abbe_number": null, "onset_of_direct_absorption_at_1_per_μm_eV": 1.66, "onset_above_band_gap_eV": 0.18, "onset_of_direct_absorption_at_10_per_μm_eV": 1.88, "direct_absorption_at_589_nm_per_μm": 22, "efficiency_of_an_ideal_solar_cell_0.5_μm_thick_by_direct_absorption_percent": 25.4}, "ground_state": {"method": "r²SCAN", "program": "dft", "energy_above_hull_meV_per_atom": 88, "magnetic_order": "none"}, "notes_on_the_results": {"notes": ["Every transition is moved up by 0.40 eV, which makes the least direct gap 1.66 eV, as in HSE06. The band gap in HSE06 is 1.48 eV, and without phonons nothing is absorbed between the two.", "The transition across r²SCAN's least direct gap, at the zone-boundary point k = (0.5, 0.5, 0), is allowed: its Kane energy 2|p|²/m is 1.82 eV, as a mean over polarisations (3.9 along a, 1.6 along b and 0.00 along c).", "Some polarisation reaches 1 per μm at 1.66 eV, and at 1.81 eV all of them do, a spread of 0.15 eV. By axis, it is first reached at 1.66 eV along a, 1.66 eV along b and 1.81 eV along c.", "Up to 9 eV, the mean ε₂, smoothed by 0.1 eV, has peaks of 15 at 3.1 eV and 10 at 4.1 eV.", "Light of 589 nm lies above the direct gap, so the index there is the real part of a complex one, which we haven't tested and which can change fast with the wavelength. The mean index doesn't rise from 656 nm to 486, where it is 4.33 and 3.82, so it has no Abbe number.", "Sunlight (AM1.5G) offers 29.8 mA/cm² above the band gap of 1.48 eV, of which a film 500 nm thick on a mirror, with no reflection at its front, absorbs 23.5 by direct transitions. With only the radiative loss of a perfect absorber with that gap, a film's efficiency would be 25.4%.", "Spin–orbit coupling, which is left out, narrows the band gap by 0.06 eV, but hardly changes the least direct one.", "The remaining notes are on the crystal's structure and ground state.", "Another structure of this formula, one built by analogy with a form of YAgSe₂, in space group Pnma, lies 32 meV per atom below the crystal.", "At its size, the gap in r²SCAN is typically 20 to 40% too narrow, by our tests, and can be under half the real one."]}, "run_times": {"this_property": ["HSE06 single point with band energies (8 atoms, 128 k-points, bands at 5 k-points): 49 s on 16 vCPUs (AMD EPYC).", "r²SCAN single point with independent-particle optics (8 atoms, 96 k-points, 48-point k-mesh for the optics, 108 bands, k·p interpolation between the k-points): 91 s on 4 vCPUs (Intel Xeon).", "r²SCAN single point with independent-particle optics (8 atoms, 96 k-points, 1 k-point for the optics, 23 empty bands): 34 s on 4 vCPUs (Intel Xeon).", "Together these used 21 vCPU-minutes."]}}